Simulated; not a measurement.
{"material": "amorphous Ba₀.₆Al₀.₄O₀.₇₃N₀.₃₁ on GaN", "family": "amorphous insulators on GaN and silicon carbide", "design": {"channel": "GaN", "host": "Ba", "guest": "Al", "share": 0.4, "nitrogen": 0.3}, "what": "one periodic stack of amorphous Ba₀.₆Al₀.₄O₀.₇₃N₀.₃₁ and GaN(0001), with two interfaces", "formula": "Al22Ba33Ga120H18N140O45", "method": "Quenched from the melt with the learned potential PET-MAD, and partly relaxed in r²SCAN with the channel's inner planes held. The barriers use this stack's line-up, HSE06 edges for the channel, and dielectric-dependent PBE0 edges for the vibrating glass. The channel is two mirrored halves, whose backs are capped with hydrogen and face each other across a gap.", "check_against_measurements": {"summary": "Barriers for holes were compared with 18 photoemission values from three groups, mostly of simple oxides on GaN. A change of insulator within one group's values was 0.63 eV off, against 1.03 eV for predicting no change, but among the metal oxides alone it was hardly better than predicting no change. Barriers for electrons failed the same check (1.6 eV off, no better than no change), and oxynitrides, the interface's own dipole and the other properties are unchecked.", "properties": {"barrier for holes": {"bar": "missed, with an error in a change of 0.63 eV, where 0.5 was allowed and predicting no change gives 1.03", "least_change_taken_as_resolved": "0.65 eV"}}, "failed": {"barrier for electrons": "an error in a change of 1.63 eV, against a bar of 0.50 and 1.60 for predicting no change"}}, "known_limit": "Against 12 measured cases on GaN and SiC, ten of this method's conduction edges were within about 0.8 eV, as often high as low. MgO's was about 3 eV too low, and that of an oxide of Al and Ti 1.5 eV too high. So a change in the barrier for electrons between insulators was no better than predicting none.", "caveats": ["By our own rule, a cell is partly crystallised if its cations' strongest Bragg peak is over half a perfect crystal's. Glassy ones have 0.15 to 0.4 of it, and some lie between.", "The hybrid's gaps of these glasses can miss those of real films by about 2 eV either way. Silica's is 9.9 eV against a measured 8.9 (Afanas'ev and Stesmans, 2000), and MgO's barriers on GaN are 2.3 eV for holes and 0.1 for electrons, against a measured 1.2 and 2.8 (Supardan and colleagues, 2019)."], "quench_ps": 13.8, "partly_crystallised": false, "strongest_bragg_peak_of_the_cations": 0.237, "barriers_ev": {"electrons": 0.93, "holes": -1.114}, "r2scan_gap_at_one_k_point_ev": 0.382, "largest_force_left_ev_angstrom": 0.048, "structure_from_learned_potential": {"lattice_angstrom": [[9.567, 5.524, 0.0], [-9.567, 5.524, 0.0], [0.0, 0.0, 52.204]], "sites_fractional": [["Ga", 0.9866, 0.5029, 0.544], ["Ga", 0.1722, 0.8419, 0.5308], ["Ga", 0.0003, 0.0022, 0.527], ["Ga", 0.1644, 0.3309, 0.5386], ["Ga", 0.3349, 0.6651, 0.5305], ["Ga", 0.3324, 0.1611, 0.5421], ["Ga", 0.5035, 0.5039, 0.5384], ["Ga", 0.6706, 0.8341, 0.5367], ["Ga", 0.5075, 0.0015, 0.539], ["Ga", 0.6599, 0.33, 0.5398], ["Ga", 0.8346, 0.6747, 0.5393], ["Ga", 0.8387, 0.1742, 0.5379], ["N", 0.164, 0.667, 0.5283], ["N", 0.3415, 0.003, 0.5246], ["N", 0.1713, 0.1674, 0.5248], ["N", 0.3313, 0.4968, 0.5249], ["N", 0.5018, 0.8324, 0.5244], ["N", 0.495, 0.3309, 0.5267], ["N", 0.6705, 0.6697, 0.5247], ["N", 0.8343, 0.0047, 0.5234], ["N", 0.67, 0.1707, 0.5253], ["N", 0.8269, 0.5023, 0.5271], ["N", 0.003, 0.8347, 0.5231], ["N", 0.0033, 0.3455, 0.5268], ["Ga", 0.1638, 0.6639, 0.487], ["Ga", 0.3373, 0.0037, 0.4873], ["Ga", 0.1717, 0.1704, 0.4871], ["Ga", 0.3337, 0.4972, 0.4871], ["Ga", 0.5021, 0.8358, 0.4869], ["Ga", 0.5001, 0.3328, 0.4891], ["Ga", 0.6671, 0.6665, 0.4878], ["Ga", 0.8305, 0.0011, 0.4862], ["Ga", 0.6674, 0.1684, 0.4883], ["Ga", 0.8315, 0.4991, 0.4892], ["Ga", 0.9982, 0.8306, 0.4854], ["Ga", 0.0002, 0.3354, 0.4891], ["N", 0.0, 0.5, 0.4755], ["N", 0.1667, 0.8333, 0.4755], ["N", 0.0, 0.0, 0.4755], ["N", 0.1667, 0.3333, 0.4755], ["N", 0.3333, 0.6667, 0.4755], ["N", 0.3333, 0.1667, 0.4755], ["N", 0.5, 0.5, 0.4755], ["N", 0.6667, 0.8333, 0.4755], ["N", 0.5, 0.0, 0.4755], ["N", 0.6667, 0.3333, 0.4755], ["N", 0.8333, 0.6667, 0.4755], ["N", 0.8333, 0.1667, 0.4755], ["Ga", 0.0, 0.5, 0.438], ["Ga", 0.1667, 0.8333, 0.438], ["Ga", 0.0, 0.0, 0.438], ["Ga", 0.1667, 0.3333, 0.438], ["Ga", 0.3333, 0.6667, 0.438], ["Ga", 0.3333, 0.1667, 0.438], ["Ga", 0.5, 0.5, 0.438], ["Ga", 0.6667, 0.8333, 0.438], ["Ga", 0.5, 0.0, 0.438], ["Ga", 0.6667, 0.3333, 0.438], ["Ga", 0.8333, 0.6667, 0.438], ["Ga", 0.8333, 0.1667, 0.438], ["N", 0.1667, 0.6667, 0.4257], ["N", 0.3333, 1.0, 0.4257], ["N", 0.1667, 0.1667, 0.4257], ["N", 0.3333, 0.5, 0.4257], ["N", 0.5, 0.8333, 0.4257], ["N", 0.5, 0.3333, 0.4257], ["N", 0.6667, 0.6667, 0.4257], ["N", 0.8333, 1.0, 0.4257], ["N", 0.6667, 0.1667, 0.4257], ["N", 0.8333, 0.5, 0.4257], ["N", 0.0, 0.8333, 0.4257], ["N", 1.0, 0.3333, 0.4257], ["Ga", 0.1667, 0.6667, 0.3882], ["Ga", 0.3333, 1.0, 0.3882], ["Ga", 0.1667, 0.1667, 0.3882], ["Ga", 0.3333, 0.5, 0.3882], ["Ga", 0.5, 0.8333, 0.3882], ["Ga", 0.5, 0.3333, 0.3882], ["Ga", 0.6667, 0.6667, 0.3882], ["Ga", 0.8333, 1.0, 0.3882], ["Ga", 0.6667, 0.1667, 0.3882], ["Ga", 0.8333, 0.5, 0.3882], ["Ga", 0.0, 0.8333, 0.3882], ["Ga", 1.0, 0.3333, 0.3882], ["N", 0.0, 0.5, 0.376], ["N", 0.1667, 0.8333, 0.376], ["N", 0.0, 0.0, 0.376], ["N", 0.1667, 0.3333, 0.376], ["N", 0.3333, 0.6667, 0.376], ["N", 0.3333, 0.1667, 0.376], ["N", 0.5, 0.5, 0.376], ["N", 0.6667, 0.8333, 0.376], ["N", 0.5, 0.0, 0.376], ["N", 0.6667, 0.3333, 0.376], ["N", 0.8333, 0.6667, 0.376], ["N", 0.8333, 0.1667, 0.376], ["Ga", 0.0, 0.5, 0.3385], ["Ga", 0.1667, 0.8333, 0.3385], ["Ga", 0.0, 0.0, 0.3385], ["Ga", 0.1667, 0.3333, 0.3385], ["Ga", 0.3333, 0.6667, 0.3385], ["Ga", 0.3333, 0.1667, 0.3385], ["Ga", 0.5, 0.5, 0.3385], ["Ga", 0.6667, 0.8333, 0.3385], ["Ga", 0.5, 0.0, 0.3385], ["Ga", 0.6667, 0.3333, 0.3385], ["Ga", 0.8333, 0.6667, 0.3385], ["Ga", 0.8333, 0.1667, 0.3385], ["N", 0.1667, 0.6667, 0.3262], ["N", 0.3333, 1.0, 0.3262], ["N", 0.1667, 0.1667, 0.3262], ["N", 0.3333, 0.5, 0.3262], ["N", 0.5, 0.8333, 0.3262], ["N", 0.5, 0.3333, 0.3262], ["N", 0.6667, 0.6667, 0.3262], ["N", 0.8333, 1.0, 0.3262], ["N", 0.6667, 0.1667, 0.3262], ["N", 0.8333, 0.5, 0.3262], ["N", 0.0, 0.8333, 0.3262], ["N", 1.0, 0.3333, 0.3262], ["H", 0.3333, 1.0, 0.3067], ["H", 0.1667, 0.1667, 0.3067], ["H", 0.3333, 0.5, 0.3067], ["H", 0.5, 0.8333, 0.3067], ["H", 0.6667, 0.6667, 0.3067], ["H", 0.6667, 0.1667, 0.3067], ["H", 0.8333, 0.5, 0.3067], ["H", 0.0, 0.8333, 0.3067], ["H", 1.0, 0.3333, 0.3067], ["Ga", 0.0048, 0.5048, 0.0008], ["Ga", 0.1686, 0.8369, 0.0], ["Ga", 0.9966, 0.9966, 0.0059], ["Ga", 0.1373, 0.3176, 0.9978], ["Ga", 0.3287, 0.6623, 0.0103], ["Ga", 0.3355, 0.1666, 0.9973], ["Ga", 0.4985, 0.4976, 0.9992], ["Ga", 0.6656, 0.8308, 0.9974], ["Ga", 0.4994, 0.9984, 0.0004], ["Ga", 0.6649, 0.3309, 0.0009], ["Ga", 0.8333, 0.6588, 0.9941], ["Ga", 0.8529, 0.1769, 0.9984], ["N", 0.1675, 0.6737, 0.0141], ["N", 0.3349, 0.003, 0.0127], ["N", 0.1663, 0.1661, 0.011], ["N", 0.3224, 0.4892, 0.0102], ["N", 0.5002, 0.8308, 0.0126], ["N", 0.4975, 0.3312, 0.0123], ["N", 0.668, 0.6656, 0.0103], ["N", 0.8294, 0.9979, 0.0119], ["N", 0.6731, 0.1641, 0.0103], ["N", 0.8318, 0.4993, 0.0121], ["N", 0.9957, 0.8278, 0.0111], ["N", 0.9992, 0.3407, 0.0155], ["Ga", 0.1634, 0.6671, 0.0514], ["Ga", 0.3336, 0.0009, 0.0496], ["Ga", 0.1689, 0.1683, 0.0496], ["Ga", 0.3321, 0.4947, 0.05], ["Ga", 0.5036, 0.8364, 0.0506], ["Ga", 0.4998, 0.3325, 0.0495], ["Ga", 0.6684, 0.6669, 0.0482], ["Ga", 0.8311, 0.0001, 0.05], ["Ga", 0.6689, 0.1674, 0.049], ["Ga", 0.8329, 0.5005, 0.0491], ["Ga", 0.9983, 0.8299, 0.0497], ["Ga", 0.9999, 0.3342, 0.0511], ["N", 0.0, 0.5, 0.062], ["N", 0.1667, 0.8333, 0.062], ["N", 0.0, 0.0, 0.062], ["N", 0.1667, 0.3333, 0.062], ["N", 0.3333, 0.6667, 0.062], ["N", 0.3333, 0.1667, 0.062], ["N", 0.5, 0.5, 0.062], ["N", 0.6667, 0.8333, 0.062], ["N", 0.5, 0.0, 0.062], ["N", 0.6667, 0.3333, 0.062], ["N", 0.8333, 0.6667, 0.062], ["N", 0.8333, 0.1667, 0.062], ["Ga", 0.0, 0.5, 0.0995], ["Ga", 0.1667, 0.8333, 0.0995], ["Ga", 0.0, 0.0, 0.0995], ["Ga", 0.1667, 0.3333, 0.0995], ["Ga", 0.3333, 0.6667, 0.0995], ["Ga", 0.3333, 0.1667, 0.0995], ["Ga", 0.5, 0.5, 0.0995], ["Ga", 0.6667, 0.8333, 0.0995], ["Ga", 0.5, 0.0, 0.0995], ["Ga", 0.6667, 0.3333, 0.0995], ["Ga", 0.8333, 0.6667, 0.0995], ["Ga", 0.8333, 0.1667, 0.0995], ["N", 0.1667, 0.6667, 0.1118], ["N", 0.3333, 1.0, 0.1118], ["N", 0.1667, 0.1667, 0.1118], ["N", 0.3333, 0.5, 0.1118], ["N", 0.5, 0.8333, 0.1118], ["N", 0.5, 0.3333, 0.1118], ["N", 0.6667, 0.6667, 0.1118], ["N", 0.8333, 1.0, 0.1118], ["N", 0.6667, 0.1667, 0.1118], ["N", 0.8333, 0.5, 0.1118], ["N", 0.0, 0.8333, 0.1118], ["N", 1.0, 0.3333, 0.1118], ["Ga", 0.1667, 0.6667, 0.1493], ["Ga", 0.3333, 1.0, 0.1493], ["Ga", 0.1667, 0.1667, 0.1493], ["Ga", 0.3333, 0.5, 0.1493], ["Ga", 0.5, 0.8333, 0.1493], ["Ga", 0.5, 0.3333, 0.1493], ["Ga", 0.6667, 0.6667, 0.1493], ["Ga", 0.8333, 1.0, 0.1493], ["Ga", 0.6667, 0.1667, 0.1493], ["Ga", 0.8333, 0.5, 0.1493], ["Ga", 0.0, 0.8333, 0.1493], ["Ga", 1.0, 0.3333, 0.1493], ["N", 0.0, 0.5, 0.1615], ["N", 0.1667, 0.8333, 0.1615], ["N", 0.0, 0.0, 0.1615], ["N", 0.1667, 0.3333, 0.1615], ["N", 0.3333, 0.6667, 0.1615], ["N", 0.3333, 0.1667, 0.1615], ["N", 0.5, 0.5, 0.1615], ["N", 0.6667, 0.8333, 0.1615], ["N", 0.5, 0.0, 0.1615], ["N", 0.6667, 0.3333, 0.1615], ["N", 0.8333, 0.6667, 0.1615], ["N", 0.8333, 0.1667, 0.1615], ["Ga", 0.0, 0.5, 0.199], ["Ga", 0.1667, 0.8333, 0.199], ["Ga", 0.0, 0.0, 0.199], ["Ga", 0.1667, 0.3333, 0.199], ["Ga", 0.3333, 0.6667, 0.199], ["Ga", 0.3333, 0.1667, 0.199], ["Ga", 0.5, 0.5, 0.199], ["Ga", 0.6667, 0.8333, 0.199], ["Ga", 0.5, 0.0, 0.199], ["Ga", 0.6667, 0.3333, 0.199], ["Ga", 0.8333, 0.6667, 0.199], ["Ga", 0.8333, 0.1667, 0.199], ["N", 0.1667, 0.6667, 0.2113], ["N", 0.3333, 1.0, 0.2113], ["N", 0.1667, 0.1667, 0.2113], ["N", 0.3333, 0.5, 0.2113], ["N", 0.5, 0.8333, 0.2113], ["N", 0.5, 0.3333, 0.2113], ["N", 0.6667, 0.6667, 0.2113], ["N", 0.8333, 1.0, 0.2113], ["N", 0.6667, 0.1667, 0.2113], ["N", 0.8333, 0.5, 0.2113], ["N", 0.0, 0.8333, 0.2113], ["N", 1.0, 0.3333, 0.2113], ["H", 0.3333, 1.0, 0.2308], ["H", 0.1667, 0.1667, 0.2308], ["H", 0.3333, 0.5, 0.2308], ["H", 0.5, 0.8333, 0.2308], ["H", 0.6667, 0.6667, 0.2308], ["H", 0.6667, 0.1667, 0.2308], ["H", 0.8333, 0.5, 0.2308], ["H", 0.0, 0.8333, 0.2308], ["H", 1.0, 0.3333, 0.2308], ["N", 0.9547, 0.5267, 0.5793], ["Ba", 0.3627, 0.3466, 0.6006], ["O", 0.4417, 0.9193, 0.7771], ["O", 0.1853, 0.8593, 0.9652], ["O", 0.7435, 0.5042, 0.685], ["O", 0.5136, 0.3031, 0.7619], ["Ba", 0.505, 0.9831, 0.7291], ["O", 0.6359, 0.3019, 0.5764], ["N", 0.7242, 0.9948, 0.6185], ["O", 0.1523, 0.7445, 0.6826], ["O", 0.0644, 0.8089, 0.614], ["N", 0.2004, 0.3182, 0.7991], ["O", 0.6387, 0.0887, 0.8859], ["Al", 0.5011, 0.3362, 0.9507], ["Ba", 0.6026, 0.7965, 0.7882], ["Ba", 0.7192, 0.925, 0.875], ["O", 0.7467, 0.1688, 0.7509], ["O", 0.7002, 0.8709, 0.5703], ["Al", 0.1772, 0.275, 0.6617], ["O", 0.8483, 0.1639, 0.5725], ["N", 0.8713, 0.3715, 0.9263], ["Ba", 0.673, 0.6638, 0.9326], ["Ba", 0.3852, 0.705, 0.9495], ["O", 0.4768, 0.9784, 0.9653], ["Al", 0.6628, 0.1118, 0.633], ["Ba", 0.9566, 0.5098, 0.7733], ["Al", 0.78, 0.4083, 0.5977], ["Ba", 0.2839, 0.2086, 0.726], ["Ba", 0.0231, 0.0239, 0.5907], ["N", 0.8464, 0.6354, 0.9583], ["O", 0.8555, 0.0455, 0.7142], ["Al", 0.8982, 0.9706, 0.8192], ["Al", 0.3187, 0.4748, 0.7799], ["O", 0.4982, 0.5361, 0.7911], ["Al", 0.5429, 0.4771, 0.7618], ["O", 0.2115, 0.7863, 0.7387], ["O", 0.192, 0.4345, 0.6739], ["Ba", 0.9623, 0.8351, 0.7637], ["O", 0.212, 0.1535, 0.8914], ["Al", 0.9289, 0.671, 0.5955], ["N", 0.4064, 0.2704, 0.8359], ["Ba", 0.6507, 0.4823, 0.8218], ["O", 0.1383, 0.6629, 0.8669], ["Al", 0.2699, 0.7737, 0.7723], ["Ba", 0.7065, 0.3678, 0.7258], ["O", 0.5194, 0.3828, 0.9181], ["Ba", 0.3768, 0.841, 0.8814], ["Al", 0.1756, 0.8535, 0.7093], ["N", 0.3516, 0.1666, 0.9608], ["Ba", 0.9047, 0.3284, 0.8804], ["O", 0.3276, 0.0189, 0.7034], ["Al", 0.0217, 0.379, 0.9463], ["Ba", 0.055, 0.3784, 0.6044], ["O", 0.8864, 0.755, 0.5711], ["Ba", 0.1966, 0.516, 0.7245], ["Ba", 0.2859, 0.7979, 0.5954], ["O", 0.51, 0.5364, 0.5719], ["O", 0.3848, 0.4623, 0.7472], ["O", 0.1629, 0.2978, 0.5723], ["Al", 0.4883, 0.1272, 0.5893], ["Ba", 0.6212, 0.7067, 0.6068], ["O", 0.3284, 0.9401, 0.9201], ["O", 0.5642, 0.8378, 0.6985], ["Ba", 0.6669, 0.6666, 0.7064], ["Al", 0.3397, 0.999, 0.952], ["N", 0.7392, 0.1134, 0.6659], ["Al", 0.696, 0.0148, 0.5846], ["O", 0.841, 0.7887, 0.8139], ["O", 0.0263, 0.8867, 0.7103], ["O", 0.124, 0.1539, 0.6879], ["O", 0.9138, 0.047, 0.788], ["Ba", 0.9311, 0.3766, 0.6691], ["Al", 0.7246, 0.9735, 0.6868], ["N", 0.8386, 0.9134, 0.6699], ["O", 0.3357, 0.6331, 0.6177], ["Ba", 0.3473, 0.6947, 0.6627], ["Ba", 0.3565, 0.1083, 0.7935], ["Al", 0.0839, 0.1436, 0.8703], ["O", 0.1717, 0.4111, 0.9285], ["N", 0.3219, 0.1166, 0.5769], ["N", 0.0623, 0.0583, 0.8383], ["O", 0.9424, 0.1128, 0.8903], ["Ba", 0.6915, 0.1013, 0.9357], ["Al", 0.8384, 0.462, 0.9537], ["Ba", 0.1193, 0.1434, 0.9353], ["O", 0.7845, 0.2955, 0.622], ["N", 0.8683, 0.4196, 0.815], ["Al", 0.895, 0.2011, 0.7331], ["O", 0.4819, 0.7212, 0.9052], ["Al", 0.8587, 0.0515, 0.6446], ["O", 0.6592, 0.336, 0.9643], ["Ba", 0.5999, 0.3623, 0.6489], ["Ba", 0.0677, 0.7055, 0.9275], ["N", 0.717, 0.599, 0.7496], ["Ba", 0.9284, 0.7191, 0.6583], ["Ba", 0.0513, 0.7913, 0.8358], ["O", 0.3439, 0.2989, 0.6527], ["O", 0.6447, 0.8301, 0.9627], ["N", 0.0431, 0.1788, 0.6361], ["Ba", 0.3412, 0.4483, 0.8937], ["O", 0.4904, 0.4811, 0.9641], ["N", 0.982, 0.222, 0.9688], ["Ba", 0.7376, 0.1576, 0.8002], ["O", 0.9334, 0.3586, 0.7171], ["O", 0.1644, 0.322, 0.8565], ["Al", 0.9723, 0.0003, 0.6955], ["O", 0.161, 0.085, 0.7657], ["Ba", 0.2676, 0.0324, 0.6528], ["Al", 0.0816, 0.1806, 0.7771], ["Ba", 0.1344, 0.5066, 0.8278], ["N", 0.5259, 0.9975, 0.5742], ["O", 0.7368, 0.9632, 0.8285], ["N", 0.027, 0.5191, 0.9658], ["N", 0.489, 0.0958, 0.6249], ["O", 0.1391, 0.7801, 0.7915], ["N", 0.2628, 0.6053, 0.777], ["Al", 0.2298, 0.2517, 0.8302], ["O", 0.0538, 0.2581, 0.7494], ["Ba", 0.4527, 0.1926, 0.8837], ["N", 0.776, 0.5525, 0.6161]]}, "structure_after_r2scan": {"lattice_angstrom": [[9.567, 5.524, 0.0], [-9.567, 5.524, 0.0], [0.0, 0.0, 52.204]], "sites_fractional": [["Ga", 0.9862, 0.5004, 0.5443], ["Ga", 0.1724, 0.8417, 0.5321], ["Ga", 0.9998, 0.0009, 0.5285], ["Ga", 0.1643, 0.3293, 0.5392], ["Ga", 0.3351, 0.6645, 0.531], ["Ga", 0.333, 0.1597, 0.5423], ["Ga", 0.503, 0.5035, 0.5389], ["Ga", 0.6704, 0.8324, 0.5372], ["Ga", 0.5073, 0.9999, 0.5394], ["Ga", 0.6603, 0.3291, 0.5402], ["Ga", 0.8354, 0.6733, 0.5395], ["Ga", 0.8378, 0.1726, 0.5382], ["N", 0.1636, 0.666, 0.5279], ["N", 0.3417, 0.0016, 0.5246], ["N", 0.1709, 0.1661, 0.525], ["N", 0.3308, 0.4959, 0.525], ["N", 0.5023, 0.8315, 0.5245], ["N", 0.4961, 0.3313, 0.5269], ["N", 0.6708, 0.6686, 0.5249], ["N", 0.8341, 0.0034, 0.5236], ["N", 0.6698, 0.1701, 0.5254], ["N", 0.8273, 0.5011, 0.5271], ["N", 0.0031, 0.8339, 0.5233], ["N", 0.0032, 0.3434, 0.5269], ["Ga", 0.1637, 0.6641, 0.4876], ["Ga", 0.337, 0.0032, 0.4876], ["Ga", 0.171, 0.1697, 0.4875], ["Ga", 0.3335, 0.4971, 0.4875], ["Ga", 0.5021, 0.8356, 0.4873], ["Ga", 0.5003, 0.3329, 0.4894], ["Ga", 0.6672, 0.6663, 0.4882], ["Ga", 0.831, 0.001, 0.4867], ["Ga", 0.6674, 0.1684, 0.4885], ["Ga", 0.8314, 0.4989, 0.4895], ["Ga", 0.9986, 0.8309, 0.486], ["Ga", 0.0003, 0.3353, 0.4894], ["N", 0.0, 0.5, 0.4755], ["N", 0.1667, 0.8333, 0.4755], ["N", 0.0, 0.0, 0.4755], ["N", 0.1667, 0.3333, 0.4755], ["N", 0.3333, 0.6667, 0.4755], ["N", 0.3333, 0.1667, 0.4755], ["N", 0.5, 0.5, 0.4755], ["N", 0.6667, 0.8333, 0.4755], ["N", 0.5, 0.0, 0.4755], ["N", 0.6667, 0.3333, 0.4755], ["N", 0.8333, 0.6667, 0.4755], ["N", 0.8333, 0.1667, 0.4755], ["Ga", 0.0, 0.5, 0.438], ["Ga", 0.1667, 0.8333, 0.438], ["Ga", 0.0, 0.0, 0.438], ["Ga", 0.1667, 0.3333, 0.438], ["Ga", 0.3333, 0.6667, 0.438], ["Ga", 0.3333, 0.1667, 0.438], ["Ga", 0.5, 0.5, 0.438], ["Ga", 0.6667, 0.8333, 0.438], ["Ga", 0.5, 0.0, 0.438], ["Ga", 0.6667, 0.3333, 0.438], ["Ga", 0.8333, 0.6667, 0.438], ["Ga", 0.8333, 0.1667, 0.438], ["N", 0.1667, 0.6667, 0.4257], ["N", 0.3333, 1.0, 0.4257], ["N", 0.1667, 0.1667, 0.4257], ["N", 0.3333, 0.5, 0.4257], ["N", 0.5, 0.8333, 0.4257], ["N", 0.5, 0.3333, 0.4257], ["N", 0.6667, 0.6667, 0.4257], ["N", 0.8333, 1.0, 0.4257], ["N", 0.6667, 0.1667, 0.4257], ["N", 0.8333, 0.5, 0.4257], ["N", 0.0, 0.8333, 0.4257], ["N", 1.0, 0.3333, 0.4257], ["Ga", 0.1667, 0.6667, 0.3882], ["Ga", 0.3333, 1.0, 0.3882], ["Ga", 0.1667, 0.1667, 0.3882], ["Ga", 0.3333, 0.5, 0.3882], ["Ga", 0.5, 0.8333, 0.3882], ["Ga", 0.5, 0.3333, 0.3882], ["Ga", 0.6667, 0.6667, 0.3882], ["Ga", 0.8333, 1.0, 0.3882], ["Ga", 0.6667, 0.1667, 0.3882], ["Ga", 0.8333, 0.5, 0.3882], ["Ga", 0.0, 0.8333, 0.3882], ["Ga", 1.0, 0.3333, 0.3882], ["N", 0.0, 0.5, 0.376], ["N", 0.1667, 0.8333, 0.376], ["N", 0.0, 0.0, 0.376], ["N", 0.1667, 0.3333, 0.376], ["N", 0.3333, 0.6667, 0.376], ["N", 0.3333, 0.1667, 0.376], ["N", 0.5, 0.5, 0.376], ["N", 0.6667, 0.8333, 0.376], ["N", 0.5, 0.0, 0.376], ["N", 0.6667, 0.3333, 0.376], ["N", 0.8333, 0.6667, 0.376], ["N", 0.8333, 0.1667, 0.376], ["Ga", 0.0, 0.5, 0.3385], ["Ga", 0.1667, 0.8333, 0.3385], ["Ga", 0.0, 0.0, 0.3385], ["Ga", 0.1667, 0.3333, 0.3385], ["Ga", 0.3333, 0.6667, 0.3385], ["Ga", 0.3333, 0.1667, 0.3385], ["Ga", 0.5, 0.5, 0.3385], ["Ga", 0.6667, 0.8333, 0.3385], ["Ga", 0.5, 0.0, 0.3385], ["Ga", 0.6667, 0.3333, 0.3385], ["Ga", 0.8333, 0.6667, 0.3385], ["Ga", 0.8333, 0.1667, 0.3385], ["N", 0.1667, 0.6667, 0.3262], ["N", 0.3333, 1.0, 0.3262], ["N", 0.1667, 0.1667, 0.3262], ["N", 0.3333, 0.5, 0.3262], ["N", 0.5, 0.8333, 0.3262], ["N", 0.5, 0.3333, 0.3262], ["N", 0.6667, 0.6667, 0.3262], ["N", 0.8333, 1.0, 0.3262], ["N", 0.6667, 0.1667, 0.3262], ["N", 0.8333, 0.5, 0.3262], ["N", 0.0, 0.8333, 0.3262], ["N", 1.0, 0.3333, 0.3262], ["H", 0.3333, 1.0, 0.3067], ["H", 0.1667, 0.1667, 0.3067], ["H", 0.3333, 0.5, 0.3067], ["H", 0.5, 0.8333, 0.3067], ["H", 0.6667, 0.6667, 0.3067], ["H", 0.6667, 0.1667, 0.3067], ["H", 0.8333, 0.5, 0.3067], ["H", 0.0, 0.8333, 0.3067], ["H", 1.0, 0.3333, 0.3067], ["Ga", 0.0041, 0.5044, 0.0004], ["Ga", 0.1672, 0.8371, 0.9993], ["Ga", 0.9959, 0.997, 0.0056], ["Ga", 0.1364, 0.3176, 0.9974], ["Ga", 0.3282, 0.6633, 0.0094], ["Ga", 0.3367, 0.1658, 0.9969], ["Ga", 0.4985, 0.4972, 0.9991], ["Ga", 0.665, 0.8294, 0.9971], ["Ga", 0.4982, 0.997, 0.9998], ["Ga", 0.6649, 0.3312, 0.0007], ["Ga", 0.8323, 0.6576, 0.9937], ["Ga", 0.8521, 0.1768, 0.9985], ["N", 0.1671, 0.6743, 0.0139], ["N", 0.3344, 0.0021, 0.0126], ["N", 0.1668, 0.1663, 0.0108], ["N", 0.3226, 0.49, 0.0102], ["N", 0.5004, 0.8307, 0.0126], ["N", 0.4975, 0.331, 0.0124], ["N", 0.6675, 0.6649, 0.0105], ["N", 0.8285, 0.9975, 0.012], ["N", 0.6719, 0.1636, 0.0103], ["N", 0.8316, 0.4989, 0.0122], ["N", 0.9951, 0.8282, 0.0111], ["N", 0.9992, 0.3407, 0.0156], ["Ga", 0.1636, 0.6673, 0.051], ["Ga", 0.3335, 0.0008, 0.0493], ["Ga", 0.169, 0.1683, 0.0493], ["Ga", 0.3319, 0.4949, 0.0496], ["Ga", 0.5033, 0.8361, 0.0503], ["Ga", 0.4997, 0.3325, 0.0493], ["Ga", 0.6684, 0.6668, 0.048], ["Ga", 0.8308, 0.9998, 0.0497], ["Ga", 0.6687, 0.1672, 0.0487], ["Ga", 0.8328, 0.5004, 0.049], ["Ga", 0.9982, 0.8299, 0.0493], ["Ga", 0.9999, 0.3344, 0.051], ["N", 0.0, 0.5, 0.062], ["N", 0.1667, 0.8333, 0.062], ["N", 0.0, 0.0, 0.062], ["N", 0.1667, 0.3333, 0.062], ["N", 0.3333, 0.6667, 0.062], ["N", 0.3333, 0.1667, 0.062], ["N", 0.5, 0.5, 0.062], ["N", 0.6667, 0.8333, 0.062], ["N", 0.5, 0.0, 0.062], ["N", 0.6667, 0.3333, 0.062], ["N", 0.8333, 0.6667, 0.062], ["N", 0.8333, 0.1667, 0.062], ["Ga", 0.0, 0.5, 0.0995], ["Ga", 0.1667, 0.8333, 0.0995], ["Ga", 0.0, 0.0, 0.0995], ["Ga", 0.1667, 0.3333, 0.0995], ["Ga", 0.3333, 0.6667, 0.0995], ["Ga", 0.3333, 0.1667, 0.0995], ["Ga", 0.5, 0.5, 0.0995], ["Ga", 0.6667, 0.8333, 0.0995], ["Ga", 0.5, 0.0, 0.0995], ["Ga", 0.6667, 0.3333, 0.0995], ["Ga", 0.8333, 0.6667, 0.0995], ["Ga", 0.8333, 0.1667, 0.0995], ["N", 0.1667, 0.6667, 0.1118], ["N", 0.3333, 1.0, 0.1118], ["N", 0.1667, 0.1667, 0.1118], ["N", 0.3333, 0.5, 0.1118], ["N", 0.5, 0.8333, 0.1118], ["N", 0.5, 0.3333, 0.1118], ["N", 0.6667, 0.6667, 0.1118], ["N", 0.8333, 1.0, 0.1118], ["N", 0.6667, 0.1667, 0.1118], ["N", 0.8333, 0.5, 0.1118], ["N", 0.0, 0.8333, 0.1118], ["N", 1.0, 0.3333, 0.1118], ["Ga", 0.1667, 0.6667, 0.1493], ["Ga", 0.3333, 1.0, 0.1493], ["Ga", 0.1667, 0.1667, 0.1493], ["Ga", 0.3333, 0.5, 0.1493], ["Ga", 0.5, 0.8333, 0.1493], ["Ga", 0.5, 0.3333, 0.1493], ["Ga", 0.6667, 0.6667, 0.1493], ["Ga", 0.8333, 1.0, 0.1493], ["Ga", 0.6667, 0.1667, 0.1493], ["Ga", 0.8333, 0.5, 0.1493], ["Ga", 0.0, 0.8333, 0.1493], ["Ga", 1.0, 0.3333, 0.1493], ["N", 0.0, 0.5, 0.1615], ["N", 0.1667, 0.8333, 0.1615], ["N", 0.0, 0.0, 0.1615], ["N", 0.1667, 0.3333, 0.1615], ["N", 0.3333, 0.6667, 0.1615], ["N", 0.3333, 0.1667, 0.1615], ["N", 0.5, 0.5, 0.1615], ["N", 0.6667, 0.8333, 0.1615], ["N", 0.5, 0.0, 0.1615], ["N", 0.6667, 0.3333, 0.1615], ["N", 0.8333, 0.6667, 0.1615], ["N", 0.8333, 0.1667, 0.1615], ["Ga", 0.0, 0.5, 0.199], ["Ga", 0.1667, 0.8333, 0.199], ["Ga", 0.0, 0.0, 0.199], ["Ga", 0.1667, 0.3333, 0.199], ["Ga", 0.3333, 0.6667, 0.199], ["Ga", 0.3333, 0.1667, 0.199], ["Ga", 0.5, 0.5, 0.199], ["Ga", 0.6667, 0.8333, 0.199], ["Ga", 0.5, 0.0, 0.199], ["Ga", 0.6667, 0.3333, 0.199], ["Ga", 0.8333, 0.6667, 0.199], ["Ga", 0.8333, 0.1667, 0.199], ["N", 0.1667, 0.6667, 0.2113], ["N", 0.3333, 1.0, 0.2113], ["N", 0.1667, 0.1667, 0.2113], ["N", 0.3333, 0.5, 0.2113], ["N", 0.5, 0.8333, 0.2113], ["N", 0.5, 0.3333, 0.2113], ["N", 0.6667, 0.6667, 0.2113], ["N", 0.8333, 1.0, 0.2113], ["N", 0.6667, 0.1667, 0.2113], ["N", 0.8333, 0.5, 0.2113], ["N", 0.0, 0.8333, 0.2113], ["N", 1.0, 0.3333, 0.2113], ["H", 0.3333, 1.0, 0.2308], ["H", 0.1667, 0.1667, 0.2308], ["H", 0.3333, 0.5, 0.2308], ["H", 0.5, 0.8333, 0.2308], ["H", 0.6667, 0.6667, 0.2308], ["H", 0.6667, 0.1667, 0.2308], ["H", 0.8333, 0.5, 0.2308], ["H", 0.0, 0.8333, 0.2308], ["H", 1.0, 0.3333, 0.2308], ["N", 0.954, 0.5206, 0.5796], ["Ba", 0.3636, 0.3425, 0.6015], ["O", 0.4201, 0.9002, 0.7808], ["O", 0.1804, 0.8608, 0.9647], ["O", 0.7405, 0.4906, 0.6863], ["O", 0.4988, 0.2773, 0.7629], ["Ba", 0.4865, 0.9501, 0.7325], ["O", 0.6364, 0.2995, 0.5765], ["N", 0.7218, 0.9891, 0.6187], ["O", 0.1485, 0.7279, 0.685], ["O", 0.0649, 0.8009, 0.6147], ["N", 0.182, 0.2999, 0.8019], ["O", 0.6284, 0.0791, 0.886], ["Al", 0.5022, 0.3364, 0.9506], ["Ba", 0.5755, 0.7696, 0.7903], ["Ba", 0.7072, 0.9111, 0.8764], ["O", 0.7285, 0.1359, 0.7514], ["O", 0.701, 0.8668, 0.5708], ["Al", 0.1718, 0.2565, 0.6628], ["O", 0.8466, 0.1605, 0.5726], ["N", 0.8671, 0.3638, 0.9268], ["Ba", 0.6713, 0.6607, 0.9319], ["Ba", 0.3759, 0.6876, 0.9481], ["O", 0.4731, 0.9714, 0.9651], ["Al", 0.6616, 0.1066, 0.6335], ["Ba", 0.9129, 0.4956, 0.7741], ["Al", 0.7803, 0.4036, 0.5983], ["Ba", 0.2657, 0.1881, 0.729], ["Ba", 0.0269, 0.0205, 0.593], ["N", 0.8421, 0.6325, 0.9581], ["O", 0.8543, 0.033, 0.7141], ["Al", 0.8757, 0.948, 0.8217], ["Al", 0.3089, 0.4525, 0.7826], ["O", 0.4875, 0.5097, 0.7934], ["Al", 0.5334, 0.453, 0.7638], ["O", 0.1892, 0.7591, 0.742], ["O", 0.184, 0.4087, 0.6779], ["Ba", 0.9491, 0.8195, 0.7673], ["O", 0.1972, 0.1468, 0.8943], ["Al", 0.9295, 0.6657, 0.5958], ["N", 0.3818, 0.2501, 0.8397], ["Ba", 0.6361, 0.4625, 0.8252], ["O", 0.1155, 0.6603, 0.873], ["Al", 0.2511, 0.7496, 0.7757], ["Ba", 0.6802, 0.3293, 0.7248], ["O", 0.5235, 0.3845, 0.9182], ["Ba", 0.3665, 0.831, 0.8799], ["Al", 0.1614, 0.8309, 0.7122], ["N", 0.3545, 0.1649, 0.9605], ["Ba", 0.89, 0.3171, 0.8802], ["O", 0.3151, 0.9976, 0.7078], ["Al", 0.019, 0.3754, 0.9463], ["Ba", 0.0551, 0.3743, 0.6059], ["O", 0.8908, 0.752, 0.5713], ["Ba", 0.1833, 0.4967, 0.7284], ["Ba", 0.295, 0.7985, 0.5996], ["O", 0.5039, 0.537, 0.5722], ["O", 0.3738, 0.44, 0.7498], ["O", 0.1635, 0.2965, 0.5729], ["Al", 0.4882, 0.1242, 0.5895], ["Ba", 0.6226, 0.7041, 0.6081], ["O", 0.3257, 0.9346, 0.9196], ["O", 0.5619, 0.8215, 0.7001], ["Ba", 0.6838, 0.6627, 0.7098], ["Al", 0.3381, 0.9941, 0.9514], ["N", 0.7317, 0.1006, 0.6666], ["Al", 0.6964, 0.0107, 0.5849], ["O", 0.8288, 0.7689, 0.8166], ["O", 0.01, 0.8627, 0.7116], ["O", 0.1253, 0.1246, 0.687], ["O", 0.899, 0.027, 0.7908], ["Ba", 0.9293, 0.3621, 0.6715], ["Al", 0.7179, 0.9593, 0.6873], ["N", 0.8314, 0.8996, 0.6698], ["O", 0.3344, 0.6216, 0.6208], ["Ba", 0.3427, 0.6671, 0.6666], ["Ba", 0.3476, 0.0972, 0.7959], ["Al", 0.063, 0.13, 0.8739], ["O", 0.176, 0.4138, 0.9305], ["N", 0.3222, 0.1137, 0.5769], ["N", 0.0336, 0.0392, 0.8425], ["O", 0.9249, 0.0977, 0.8953], ["Ba", 0.6914, 0.092, 0.9346], ["Al", 0.8377, 0.4603, 0.9532], ["Ba", 0.1084, 0.1272, 0.9376], ["O", 0.7842, 0.2912, 0.6227], ["N", 0.8426, 0.3935, 0.8167], ["Al", 0.8828, 0.1797, 0.7346], ["O", 0.4726, 0.7118, 0.9042], ["Al", 0.8521, 0.0413, 0.6454], ["O", 0.6592, 0.337, 0.9646], ["Ba", 0.5991, 0.3596, 0.6489], ["Ba", 0.0657, 0.703, 0.9252], ["N", 0.7114, 0.5687, 0.7526], ["Ba", 0.9286, 0.7079, 0.6591], ["Ba", 0.0418, 0.7865, 0.8392], ["O", 0.3387, 0.2854, 0.6526], ["O", 0.6465, 0.8269, 0.9625], ["N", 0.0359, 0.172, 0.6371], ["Ba", 0.33, 0.4347, 0.8935], ["O", 0.4887, 0.4795, 0.9642], ["N", 0.9818, 0.221, 0.9695], ["Ba", 0.7204, 0.1328, 0.8008], ["O", 0.9183, 0.3394, 0.7197], ["O", 0.1391, 0.3057, 0.8589], ["Al", 0.9657, 0.9822, 0.6955], ["O", 0.1471, 0.0655, 0.7692], ["Ba", 0.2763, 0.0238, 0.6574], ["Al", 0.066, 0.161, 0.7798], ["Ba", 0.11, 0.4877, 0.8265], ["N", 0.5254, 0.9936, 0.5744], ["O", 0.7094, 0.9333, 0.8297], ["N", 0.0261, 0.5178, 0.9656], ["N", 0.4892, 0.0936, 0.625], ["O", 0.1157, 0.7462, 0.795], ["N", 0.2639, 0.5913, 0.7801], ["Al", 0.206, 0.2319, 0.8333], ["O", 0.0399, 0.2344, 0.7514], ["Ba", 0.4401, 0.1794, 0.8861], ["N", 0.7758, 0.5483, 0.6161]]}, "definitions": "The barrier for holes is the channel's valence edge less the insulator's, and that for electrons is the insulator's conduction edge less the channel's. By our own rule, the glass's valence edge passes over one filled level for every 20 anions, which in oxides usually puts it 0.2 to 0.7 eV under the highest, and with nitrogen can put it further. Its conduction edge passes over up to as many empty levels that are spread over fewer than ten atoms.", "run_times": ["r²SCAN and HSE06 on the channel's crystal (4 atoms): 11 s on 16 vCPUs (Intel Xeon).", "melt, quench and vibrations of the glass with PET-MAD, 6 runs (102 atoms): 1,482 to 1,594 s each on 4 vCPUs (AMD EPYC).", "r²SCAN relaxation of the glass in the DFT code, 6 runs (102 atoms): 341 to 949 s each on 16 vCPUs (Intel Xeon).", "levels of the glass in the DFT code, once with HSE06 and twice with dielectric-dependent PBE0, 6 runs (102 atoms): 366 to 526 s each on 16 vCPUs (Intel Xeon).", "melt and quench of the insulator on the channel with PET-MAD, 10 runs (288 atoms): 949 to 1,962 s each on 16 vCPUs (AMD EPYC, Intel Xeon).", "r²SCAN relaxation of the stack in the DFT code, 10 runs (378 atoms): 636 to 1,596 s each on 16 vCPUs (Intel Xeon)."]}